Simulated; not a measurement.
{"formula": "Y3CuSnS7", "space_group": "P6_3", "property": "quasiparticle band gap", "method": {"name": "G₀W₀ from r²SCAN with the DFT code's correction for the incomplete basis, without phonons or spin–orbit coupling, but for the values that name the coupling", "program": "The DFT code, with the basis correction from", "known_error": "In our tests on 40 compounds of Cu, G₀W₀ from r²SCAN with the basis correction and the self-energy's diagonal alone missed 26 measured band gaps by 0.3 eV on average (by 14% in the median) and by 0.8 at worst, and was too wide in 6 and too narrow in 20. It lay from 0.19 eV below to 0.78 eV above the 14 measured optical gaps, which excitons can lower, and differed from them by 7% in the median. Spin–orbit coupling was included in those tests."}, "notes": ["For the gap with spin–orbit coupling, each band edge is moved as the coupling moves it in r²SCAN.", "Excitons absorb light below this gap: by some tens of meV in a covalent semiconductor, by up to several tenths of an eV in an oxide, and by 1 to 4 eV where molecular ions or separate groups, such as NO₂⁻ or VO₄³⁻, hold them.", "Coordinates of k are in the reciprocal axes of the conventional cell."], "structure": {"cell": {"a": 9.736, "c": 6.259}, "sites": [["Y", "6c", 0.1526, 0.3602, 0], ["Cu", "2a", 0, 0, 0.3847], ["Sn", "2b", "1/3", "2/3", 0.5648], ["S", "2b", "1/3", "2/3", 0.184], ["S", "6c", 0.0831, 0.5612, 0.7449], ["S", "6c", 0.1161, 0.2607, 0.4173]], "relaxed_in": "r²SCAN", "starting_structure": "a calculated one from the Materials Project"}, "values": {"band_gap_eV": 2.79, "gap_type": "direct", "valence_top_at": "near k = (0, 0, 0.36)", "conduction_bottom_at": "near k = (0, 0, 0.36)", "least_direct_gap_eV": 2.79, "numerical_error_eV": 0.25, "quasiparticle_weight_at_valence_top": 0.74, "quasiparticle_weight_at_conduction_bottom": 0.79, "gap_between_the_same_states_in_r²SCAN_eV": 1.84, "gap_between_the_same_states_with_bare_exchange_eV": 10.1, "band_gap_with_spin_orbit_eV": 2.78, "least_direct_gap_with_spin_orbit_eV": 2.78}, "ground_state": {"method": "r²SCAN", "program": "dft", "energy_above_hull_meV_per_atom": 15, "band_gap_eV": 1.84, "band_gap_with_spin_orbit_eV": 1.82, "magnetic_order": "none"}, "notes_on_the_results": {"notes": ["On 16 k-points, with the screening and the empty bands cut off at 100 eV, G₀W₀'s gap is an unconverged 2.52 eV between the final edge states. Extrapolating the mesh, from 8 and 16 points, changes that by 0.00 eV. The DFT code's own correction for the incomplete basis, taken from two further runs on that finer mesh, one without it and one with it and with the program's own choice of bands and screening cutoff, changes it by +0.27 eV. An edge lies between the mesh's points, where the correction is interpolated. The numerical error is about ±0.25 eV, mostly from the basis. The basis's share of that error isn't measured for this crystal, but is taken as 40% of the correction, and at least 0.25 eV.", "The compact d levels of Cu converge very slowly with the basis in GW, so where they form a band edge, the gap rests on the DFT code's correction for that basis, and may be off by a few tenths of an eV.", "Spin–orbit coupling changes r²SCAN's gap by under 0.02 eV.", "As is usual, this G₀W₀ takes only the self-energy's diagonal, and linearises the quasiparticle equation. The weights Z are from the runs without the basis correction.", "The DFT code gives the quasiparticle levels and their correction for the basis, and our own scripts extrapolate them in k-points and interpolate them onto a denser mesh of k-points."]}, "run_times": {"this_property": ["G₀W₀@r²SCAN quasiparticle energies with their ground state, 2 runs (24 atoms, 1,275 bands, 100 eV screening cutoff): 25 s (2×2×2 k-mesh) and 1.7 min (16 k-points) on 16 vCPUs (AMD EPYC).", "r²SCAN single point with band energies, 2 runs (24 atoms, 36 k-points): 20 s (bands at 2 k-points) and 20 s (bands at 3 k-points) on 4 vCPUs (AMD EPYC).", "G₀W₀@r²SCAN quasiparticle energies without the basis correction, with their ground state (24 atoms, 16 k-points, 1,275 bands, 100 eV screening cutoff): 22 min on 4 vCPUs (Intel Xeon).", "G₀W₀@r²SCAN quasiparticle energies with the basis correction, with their ground state (24 atoms, 16 k-points, 735 bands, 101 eV screening cutoff): 15 min on 4 vCPUs (Intel Xeon).", "r²SCAN+SOC single point with band energies (24 atoms, 36 k-points, with a search for the band edges over many further k-points): 44 s on 16 vCPUs (AMD EPYC).", "Together these used 3.3 vCPU-hours."]}}